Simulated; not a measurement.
{"formula": "SrPt2Sn2", "space_group": "C2/m", "property": "Bader charges", "method": {"name": "r²SCAN, with Bader's analysis of the density", "program": "our DFT code", "known_error": "In our tests on over 100 crystals, our DFT code's and VASP's mean charges of an element differed by 0.01 e in the median, and by about 0.3 e at most, in perchlorates, where our DFT code's match a calculation with all the electrons."}, "notes": ["A Bader charge is not an oxidation state: in a salt it's usually smaller, and in an alloy it also counts how the atoms share the space.", "Our own script averages the atoms' charges, and gives any maximum of the density on a bond between two like atoms of a non-metal or metalloid to those atoms.", "Electrons between the atoms, as in an electride, count as an atom's unless the density has a maximum there.", "The values leave out spin–orbit coupling."], "caution": "The crystal's structure or ground state is in some doubt; see the notes after the results.", "structure": {"cell": {"a": 6.487, "b": 7.092, "c": 5.894, "beta": 117.66}, "sites": [["Sr", "2a", 0, 0, 0], ["Pt", "4h", 0, 0.1997, 0.5], ["Sn", "4i", 0.3935, 0, 0.7071]], "relaxed_in": "r²SCAN", "starting_structure": "a calculated one from the Alexandria database"}, "values": {"mean_charges_e": {"Sr": 1.47, "Pt": -1.1, "Sn": 0.37}, "mean_basin_volumes_Å3": {"Sr": 19.7, "Pt": 26.4, "Sn": 23.8}}, "ground_state": {"method": "r²SCAN", "program": "our DFT code", "energy_above_hull_meV_per_atom": 62, "magnetic_order": "none"}, "notes_on_the_results": {"notes": ["The remaining notes are on the crystal's structure and ground state.", "The crystal lies 62 meV per atom above another structure of this formula, one from OQMD in space group P2_1/m."]}, "run_times": {"this_property": ["Our DFT code, r²SCAN single point with Bader charges (5 atoms, 800 k-points): 45 s on 4 vCPUs (Intel Xeon)."]}}